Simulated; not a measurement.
{"formula": "NbFe4Si2", "space_group": "P4_2/mnm", "property": "plasma frequency and Fermi velocity", "method": {"name": "r²SCAN", "program": "The DFT code and BoltzTraP2 26.3.1", "known_error": "In our tests on 28 metals, its plasma frequencies missed the measured ones by 13% in the median and were mostly too high, most of all in the magnets Fe and FeSn, at 1.7 and 2.6 times the measured."}, "notes": ["BoltzTraP2 interpolated the bands from 294 irreducible k-points. The sums over the Fermi surface are at 300 K, without spin–orbit coupling. The plasma frequency is Drude's, unscreened. All electrons are taken to have one mean free path λ, which isn't calculated. Correlations that make electrons heavier are left out.", "These are the figures of the magnetic order that is given, and can change much with that order.", "The remaining notes are on the crystal's structure and ground state.", "r²SCAN puts the magnetic metals Cr, Fe and Co too low in energy beside many of their compounds, so one that has been made can seem unstable, most of all where that element is among its competing phases.", "r²SCAN can give a metal moments that are too large, or that the real one lacks, and can choose the wrong order."], "values": {"plasma_frequency_eV": 3.01, "rms_fermi_velocity_1e5_m_per_s": 2.45, "resistivity_times_mean_free_path_1e-16_ohm_m2": 15.1, "lowest_plasma_frequency_eV": 2.83, "highest_plasma_frequency_eV": 3.34, "resistivity_times_mean_free_path_along_best_axis_1e-16_ohm_m2": 11.5, "resistivity_times_mean_free_path_along_worst_axis_1e-16_ohm_m2": 17.8, "spin_polarisation_of_current_percent": 27}, "structure": {"cell": {"a": 6.819, "c": 3.829}, "sites": [["Nb", "2a", 0, 0, 0], ["Fe", "8i", 0.1457, 0.6016, 0], ["Si", "4f", 0.2889, 0.2889, 0]], "relaxed_in": "r²SCAN", "starting_structure": "a calculated one from the Alexandria database"}, "ground_state": {"method": "r²SCAN", "program": "dft", "energy_above_hull_meV_per_atom": 120, "magnetic_order": "ferromagnetic"}, "notes_on_the_results": {"notes": ["The plasma frequency is 2.83 eV in the ab plane and 3.34 along c, with a root mean square of 3.01.", "The resistivity times λ is 17.8 × 10⁻¹⁶ Ω m² in the ab plane and 11.5 along c, with a harmonic mean of 15.1.", "The mean plasma frequency is 2.39 eV for the majority spin and 1.82 eV for the minority spin, which add in squares. In these sums the two spins have 0.33 and 0.40 states per eV and atom, with root-mean-square velocities of 2.90 and 2.01 × 10⁵ m/s. With one relaxation time, the current's spin polarisation is 27%, in favour of the majority spin."]}, "run_times": {"this_property": ["r²SCAN single point with band energies, 5 runs (14 atoms, 504 k-points, spin-polarised): from 40 s (bands at 54 k-points) to 60 s (bands at 320 k-points) on 16 vCPUs (Intel Xeon), summing to 4.0 min.", "BoltzTraP2, band interpolation and Boltzmann transport, 3 runs (14 atoms): from 5 s (18 bands, 54 irreducible k-points) to 5 s (20 bands, 294 irreducible k-points) on 4 vCPUs (AMD EPYC), summing to 15 s.", "Together these used 65 vCPU-minutes."]}}